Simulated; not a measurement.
{"material": "amorphous Y₀.₆In₀.₄O₁.₅ on 4H-SiC", "family": "amorphous insulators on GaN and silicon carbide", "design": {"channel": "4H-SiC", "host": "Y", "guest": "In", "share": 0.4, "nitrogen": 0}, "what": "one periodic stack of amorphous Y₀.₆In₀.₄O₁.₅ and 4H-SiC(0001), with two interfaces", "formula": "In16Y24C120H24O72Si120", "method": "Quenched from the melt with the learned potential PET-MAD, and partly relaxed in r²SCAN with the channel's inner planes held. The barriers use this stack's line-up, HSE06 edges for the channel, and dielectric-dependent PBE0 edges for the vibrating glass. The channel is two mirrored halves, whose backs are capped with hydrogen and face each other across a gap.", "check_against_measurements": {"summary": "Barriers for holes were compared with 18 photoemission values from three groups, mostly of simple oxides on GaN. A change of insulator within one group's values was 0.63 eV off, against 1.03 eV for predicting no change, but among the metal oxides alone it was hardly better than predicting no change. Barriers for electrons failed the same check (1.6 eV off, no better than no change), and oxynitrides, the interface's own dipole and the other properties are unchecked.", "properties": {"barrier for holes": {"bar": "missed, with an error in a change of 0.63 eV, where 0.5 was allowed and predicting no change gives 1.03", "least_change_taken_as_resolved": "0.65 eV"}}, "failed": {"barrier for electrons": "an error in a change of 1.63 eV, against a bar of 0.50 and 1.60 for predicting no change"}}, "known_limit": "Against 12 measured cases on GaN and SiC, ten of this method's conduction edges were within about 0.8 eV, as often high as low. MgO's was about 3 eV too low, and that of an oxide of Al and Ti 1.5 eV too high. So a change in the barrier for electrons between insulators was no better than predicting none.", "caveats": ["By our own rule, a cell is partly crystallised if its cations' strongest Bragg peak is over half a perfect crystal's. Glassy ones have 0.15 to 0.4 of it, and some lie between.", "The hybrid's gaps of these glasses can miss those of real films by about 2 eV either way. Silica's is 9.9 eV against a measured 8.9 (Afanas'ev and Stesmans, 2000), and MgO's barriers on GaN are 2.3 eV for holes and 0.1 for electrons, against a measured 1.2 and 2.8 (Supardan and colleagues, 2019)."], "quench_ps": 13.8, "partly_crystallised": false, "strongest_bragg_peak_of_the_cations": 0.249, "barriers_ev": {"electrons": -1.591, "holes": 2.679}, "r2scan_gap_at_one_k_point_ev": 1.224, "largest_force_left_ev_angstrom": 0.374, "structure_from_learned_potential": {"lattice_angstrom": [[9.228, 5.328, 0.0], [-9.228, 5.328, 0.0], [0.0, 0.0, 45.405]], "sites_fractional": [["Si", 0.0018, 0.5049, 0.604], ["Si", 0.1707, 0.8397, 0.6043], ["Si", 0.9988, 0.0003, 0.6044], ["Si", 0.1672, 0.34, 0.6044], ["Si", 0.3385, 0.6745, 0.6057], ["Si", 0.3329, 0.1678, 0.6027], ["Si", 0.5001, 0.5034, 0.6054], ["Si", 0.6646, 0.8318, 0.6038], ["Si", 0.5041, 0.0059, 0.6018], ["Si", 0.6745, 0.3347, 0.6037], ["Si", 0.8352, 0.6688, 0.6057], ["Si", 0.8309, 0.163, 0.6034], ["C", 0.1694, 0.6707, 0.5907], ["C", 0.3338, 0.003, 0.5887], ["C", 0.1655, 0.1703, 0.5904], ["C", 0.3343, 0.5042, 0.5907], ["C", 0.5011, 0.8357, 0.5891], ["C", 0.503, 0.3359, 0.5907], ["C", 0.6676, 0.6658, 0.5904], ["C", 0.8334, 0.9989, 0.5895], ["C", 0.6711, 0.1698, 0.5882], ["C", 0.8369, 0.5044, 0.5898], ["C", 0.0014, 0.8356, 0.5904], ["C", 0.9994, 0.3356, 0.5905], ["Si", 0.1673, 0.6675, 0.5489], ["Si", 0.3329, 0.0002, 0.5479], ["Si", 0.1661, 0.1673, 0.5485], ["Si", 0.3337, 0.501, 0.5489], ["Si", 0.4998, 0.8331, 0.5483], ["Si", 0.5008, 0.3342, 0.5488], ["Si", 0.6668, 0.6661, 0.5489], ["Si", 0.8331, 0.9995, 0.5483], ["Si", 0.6677, 0.1673, 0.5477], ["Si", 0.834, 0.5011, 0.5485], ["Si", 0.9999, 0.8335, 0.5488], ["Si", 0.9998, 0.3338, 0.5486], ["C", 0.1667, 0.5, 0.5344], ["C", 0.3333, 0.8333, 0.5344], ["C", 0.1667, 1.0, 0.5344], ["C", 0.3333, 0.3333, 0.5344], ["C", 0.5, 0.6667, 0.5344], ["C", 0.5, 0.1667, 0.5344], ["C", 0.6667, 0.5, 0.5344], ["C", 0.8333, 0.8333, 0.5344], ["C", 0.6667, 1.0, 0.5344], ["C", 0.8333, 0.3333, 0.5344], ["C", 0.0, 0.6667, 0.5344], ["C", 0.0, 0.1667, 0.5344], ["Si", 0.1667, 0.5, 0.4926], ["Si", 0.3333, 0.8333, 0.4926], ["Si", 0.1667, 1.0, 0.4926], ["Si", 0.3333, 0.3333, 0.4926], ["Si", 0.5, 0.6667, 0.4926], ["Si", 0.5, 0.1667, 0.4926], ["Si", 0.6667, 0.5, 0.4926], ["Si", 0.8333, 0.8333, 0.4926], ["Si", 0.6667, 1.0, 0.4926], ["Si", 0.8333, 0.3333, 0.4926], ["Si", 0.0, 0.6667, 0.4926], ["Si", 0.0, 0.1667, 0.4926], ["C", 0.1667, 0.6667, 0.4788], ["C", 0.3333, 0.0, 0.4788], ["C", 0.1667, 0.1667, 0.4788], ["C", 0.3333, 0.5, 0.4788], ["C", 0.5, 0.8333, 0.4788], ["C", 0.5, 0.3333, 0.4788], ["C", 0.6667, 0.6667, 0.4788], ["C", 0.8333, 0.0, 0.4788], ["C", 0.6667, 0.1667, 0.4788], ["C", 0.8333, 0.5, 0.4788], ["C", 0.0, 0.8333, 0.4788], ["C", 0.0, 0.3333, 0.4788], ["Si", 0.1667, 0.6667, 0.4372], ["Si", 0.3333, 0.0, 0.4372], ["Si", 0.1667, 0.1667, 0.4372], ["Si", 0.3333, 0.5, 0.4372], ["Si", 0.5, 0.8333, 0.4372], ["Si", 0.5, 0.3333, 0.4372], ["Si", 0.6667, 0.6667, 0.4372], ["Si", 0.8333, 0.0, 0.4372], ["Si", 0.6667, 0.1667, 0.4372], ["Si", 0.8333, 0.5, 0.4372], ["Si", 0.0, 0.8333, 0.4372], ["Si", 0.0, 0.3333, 0.4372], ["C", 1.0, 0.5, 0.4234], ["C", 0.1667, 0.8333, 0.4234], ["C", 0.0, 0.0, 0.4234], ["C", 0.1667, 0.3333, 0.4234], ["C", 0.3333, 0.6667, 0.4234], ["C", 0.3333, 0.1667, 0.4234], ["C", 0.5, 0.5, 0.4234], ["C", 0.6667, 0.8333, 0.4234], ["C", 0.5, 1.0, 0.4234], ["C", 0.6667, 0.3333, 0.4234], ["C", 0.8333, 0.6667, 0.4234], ["C", 0.8333, 0.1667, 0.4234], ["Si", 1.0, 0.5, 0.3817], ["Si", 0.1667, 0.8333, 0.3817], ["Si", 0.0, 0.0, 0.3817], ["Si", 0.1667, 0.3333, 0.3817], ["Si", 0.3333, 0.6667, 0.3817], ["Si", 0.3333, 0.1667, 0.3817], ["Si", 0.5, 0.5, 0.3817], ["Si", 0.6667, 0.8333, 0.3817], ["Si", 0.5, 1.0, 0.3817], ["Si", 0.6667, 0.3333, 0.3817], ["Si", 0.8333, 0.6667, 0.3817], ["Si", 0.8333, 0.1667, 0.3817], ["C", 0.1667, 0.6667, 0.3678], ["C", 0.3333, 0.0, 0.3678], ["C", 0.1667, 0.1667, 0.3678], ["C", 0.3333, 0.5, 0.3678], ["C", 0.5, 0.8333, 0.3678], ["C", 0.5, 0.3333, 0.3678], ["C", 0.6667, 0.6667, 0.3678], ["C", 0.8333, 0.0, 0.3678], ["C", 0.6667, 0.1667, 0.3678], ["C", 0.8333, 0.5, 0.3678], ["C", 0.0, 0.8333, 0.3678], ["C", 0.0, 0.3333, 0.3678], ["H", 0.1667, 0.6667, 0.3443], ["H", 0.3333, 0.0, 0.3443], ["H", 0.1667, 0.1667, 0.3443], ["H", 0.3333, 0.5, 0.3443], ["H", 0.5, 0.8333, 0.3443], ["H", 0.5, 0.3333, 0.3443], ["H", 0.6667, 0.6667, 0.3443], ["H", 0.8333, 0.0, 0.3443], ["H", 0.6667, 0.1667, 0.3443], ["H", 0.8333, 0.5, 0.3443], ["H", 0.0, 0.8333, 0.3443], ["H", 0.0, 0.3333, 0.3443], ["Si", 0.0004, 0.5005, 0.9998], ["Si", 0.1656, 0.8344, 0.9989], ["Si", 0.999, 0.9994, 0.9988], ["Si", 0.1674, 0.3379, 0.0006], ["Si", 0.3384, 0.6754, 0.0006], ["Si", 0.3348, 0.1677, 0.9995], ["Si", 0.4991, 0.4997, 0.0002], ["Si", 0.667, 0.8365, 1.0], ["Si", 0.5026, 0.006, 1.0], ["Si", 0.6651, 0.3323, 0.9988], ["Si", 0.8322, 0.6674, 0.9972], ["Si", 0.8362, 0.1722, 0.9998], ["C", 0.1675, 0.6685, 0.0136], ["C", 0.3331, 0.0012, 0.0136], ["C", 0.1667, 0.1681, 0.0128], ["C", 0.3338, 0.5043, 0.014], ["C", 0.5029, 0.839, 0.0143], ["C", 0.4998, 0.3329, 0.0139], ["C", 0.6676, 0.6688, 0.0131], ["C", 0.8349, 0.0029, 0.0132], ["C", 0.669, 0.1699, 0.0141], ["C", 0.8325, 0.5015, 0.0125], ["C", 0.9979, 0.8335, 0.013], ["C", 0.0015, 0.3359, 0.0146], ["Si", 0.1667, 0.667, 0.0551], ["Si", 0.3332, 0.0002, 0.0551], ["Si", 0.1665, 0.1665, 0.0549], ["Si", 0.3333, 0.5009, 0.0554], ["Si", 0.5006, 0.8344, 0.0555], ["Si", 0.5001, 0.3329, 0.0552], ["Si", 0.6674, 0.6671, 0.0548], ["Si", 0.8337, 0.0004, 0.055], ["Si", 0.6671, 0.1674, 0.0553], ["Si", 0.8329, 0.5005, 0.0546], ["Si", 0.9991, 0.833, 0.0547], ["Si", 0.0001, 0.3338, 0.0556], ["C", 0.1667, 0.5, 0.0692], ["C", 0.3333, 0.8333, 0.0692], ["C", 0.1667, 1.0, 0.0692], ["C", 0.3333, 0.3333, 0.0692], ["C", 0.5, 0.6667, 0.0692], ["C", 0.5, 0.1667, 0.0692], ["C", 0.6667, 0.5, 0.0692], ["C", 0.8333, 0.8333, 0.0692], ["C", 0.6667, 1.0, 0.0692], ["C", 0.8333, 0.3333, 0.0692], ["C", 0.0, 0.6667, 0.0692], ["C", 0.0, 0.1667, 0.0692], ["Si", 0.1667, 0.5, 0.1109], ["Si", 0.3333, 0.8333, 0.1109], ["Si", 0.1667, 1.0, 0.1109], ["Si", 0.3333, 0.3333, 0.1109], ["Si", 0.5, 0.6667, 0.1109], ["Si", 0.5, 0.1667, 0.1109], ["Si", 0.6667, 0.5, 0.1109], ["Si", 0.8333, 0.8333, 0.1109], ["Si", 0.6667, 1.0, 0.1109], ["Si", 0.8333, 0.3333, 0.1109], ["Si", 0.0, 0.6667, 0.1109], ["Si", 0.0, 0.1667, 0.1109], ["C", 0.1667, 0.6667, 0.1248], ["C", 0.3333, 0.0, 0.1248], ["C", 0.1667, 0.1667, 0.1248], ["C", 0.3333, 0.5, 0.1248], ["C", 0.5, 0.8333, 0.1248], ["C", 0.5, 0.3333, 0.1248], ["C", 0.6667, 0.6667, 0.1248], ["C", 0.8333, 0.0, 0.1248], ["C", 0.6667, 0.1667, 0.1248], ["C", 0.8333, 0.5, 0.1248], ["C", 0.0, 0.8333, 0.1248], ["C", 0.0, 0.3333, 0.1248], ["Si", 0.1667, 0.6667, 0.1664], ["Si", 0.3333, 0.0, 0.1664], ["Si", 0.1667, 0.1667, 0.1664], ["Si", 0.3333, 0.5, 0.1664], ["Si", 0.5, 0.8333, 0.1664], ["Si", 0.5, 0.3333, 0.1664], ["Si", 0.6667, 0.6667, 0.1664], ["Si", 0.8333, 0.0, 0.1664], ["Si", 0.6667, 0.1667, 0.1664], ["Si", 0.8333, 0.5, 0.1664], ["Si", 0.0, 0.8333, 0.1664], ["Si", 0.0, 0.3333, 0.1664], ["C", 1.0, 0.5, 0.1801], ["C", 0.1667, 0.8333, 0.1801], ["C", 0.0, 0.0, 0.1801], ["C", 0.1667, 0.3333, 0.1801], ["C", 0.3333, 0.6667, 0.1801], ["C", 0.3333, 0.1667, 0.1801], ["C", 0.5, 0.5, 0.1801], ["C", 0.6667, 0.8333, 0.1801], ["C", 0.5, 1.0, 0.1801], ["C", 0.6667, 0.3333, 0.1801], ["C", 0.8333, 0.6667, 0.1801], ["C", 0.8333, 0.1667, 0.1801], ["Si", 1.0, 0.5, 0.2218], ["Si", 0.1667, 0.8333, 0.2218], ["Si", 0.0, 0.0, 0.2218], ["Si", 0.1667, 0.3333, 0.2218], ["Si", 0.3333, 0.6667, 0.2218], ["Si", 0.3333, 0.1667, 0.2218], ["Si", 0.5, 0.5, 0.2218], ["Si", 0.6667, 0.8333, 0.2218], ["Si", 0.5, 1.0, 0.2218], ["Si", 0.6667, 0.3333, 0.2218], ["Si", 0.8333, 0.6667, 0.2218], ["Si", 0.8333, 0.1667, 0.2218], ["C", 0.1667, 0.6667, 0.2357], ["C", 0.3333, 0.0, 0.2357], ["C", 0.1667, 0.1667, 0.2357], ["C", 0.3333, 0.5, 0.2357], ["C", 0.5, 0.8333, 0.2357], ["C", 0.5, 0.3333, 0.2357], ["C", 0.6667, 0.6667, 0.2357], ["C", 0.8333, 0.0, 0.2357], ["C", 0.6667, 0.1667, 0.2357], ["C", 0.8333, 0.5, 0.2357], ["C", 0.0, 0.8333, 0.2357], ["C", 0.0, 0.3333, 0.2357], ["H", 0.1667, 0.6667, 0.2593], ["H", 0.3333, 0.0, 0.2593], ["H", 0.1667, 0.1667, 0.2593], ["H", 0.3333, 0.5, 0.2593], ["H", 0.5, 0.8333, 0.2593], ["H", 0.5, 0.3333, 0.2593], ["H", 0.6667, 0.6667, 0.2593], ["H", 0.8333, 0.0, 0.2593], ["H", 0.6667, 0.1667, 0.2593], ["H", 0.8333, 0.5, 0.2593], ["H", 0.0, 0.8333, 0.2593], ["H", 0.0, 0.3333, 0.2593], ["O", 0.1476, 0.1189, 0.7389], ["Y", 0.8241, 0.357, 0.9302], ["O", 0.6971, 0.1232, 0.9139], ["O", 0.1998, 0.7068, 0.6893], ["O", 0.2816, 0.8982, 0.821], ["Y", 0.0347, 0.7954, 0.8162], ["O", 0.8148, 0.6483, 0.7712], ["O", 0.1547, 0.8291, 0.9637], ["O", 0.4883, 0.498, 0.6414], ["Y", 0.7368, 0.5021, 0.866], ["O", 0.8446, 0.3696, 0.8769], ["O", 0.6214, 0.3883, 0.709], ["Y", 0.7966, 0.9557, 0.6723], ["O", 0.0252, 0.477, 0.7685], ["In", 0.4183, 0.7872, 0.8245], ["O", 0.2612, 0.2015, 0.8353], ["O", 0.6306, 0.7797, 0.7795], ["In", 0.3083, 0.9139, 0.8708], ["In", 0.8199, 0.0191, 0.9352], ["O", 0.3556, 0.583, 0.8073], ["O", 0.8299, 0.1511, 0.6392], ["O", 0.6195, 0.9819, 0.6929], ["Y", 0.7411, 0.1316, 0.8649], ["O", 0.291, 0.2016, 0.8994], ["In", 0.652, 0.1915, 0.7059], ["O", 0.3528, 0.9247, 0.9149], ["O", 0.1338, 0.8205, 0.765], ["Y", 0.4803, 0.1681, 0.9262], ["O", 0.3619, 0.7666, 0.7505], ["Y", 0.3963, 0.2442, 0.7316], ["O", 0.9477, 0.6978, 0.7114], ["O", 0.9799, 0.565, 0.8264], ["Y", 0.0233, 0.2588, 0.7348], ["O", 0.8219, 0.0809, 0.7596], ["In", 0.095, 0.0834, 0.8706], ["O", 0.4935, 0.4928, 0.9652], ["O", 0.1688, 0.3449, 0.9641], ["Y", 0.6026, 0.5894, 0.8054], ["O", 0.4989, 0.4595, 0.7598], ["O", 0.9974, 0.0016, 0.9619], ["O", 0.1797, 0.8488, 0.6403], ["Y", 0.3471, 0.5456, 0.679], ["O", 0.0009, 0.965, 0.7931], ["In", 0.4983, 0.8695, 0.9339], ["O", 0.0063, 0.132, 0.9095], ["Y", 0.9872, 0.8871, 0.7439], ["O", 0.6224, 0.8881, 0.8433], ["Y", 0.3554, 0.5545, 0.7568], ["Y", 0.0784, 0.4052, 0.8104], ["In", 0.1764, 0.1856, 0.939], ["O", 0.1362, 0.3927, 0.8574], ["O", 0.0459, 0.5852, 0.9117], ["O", 0.8288, 0.6669, 0.9606], ["Y", 0.462, 0.1732, 0.8239], ["O", 0.3332, 0.3287, 0.6913], ["O", 0.6327, 0.4016, 0.8225], ["In", 0.1661, 0.1721, 0.6653], ["O", 0.3338, 0.1666, 0.963], ["O", 0.1684, 0.3306, 0.7764], ["Y", 0.3844, 0.9055, 0.6716], ["O", 0.9982, 0.003, 0.6408], ["O", 0.1613, 0.3475, 0.6413], ["O", 0.689, 0.3352, 0.6389], ["O", 0.6642, 0.843, 0.9638], ["O", 0.0017, 0.4901, 0.9641], ["In", 0.1902, 0.1608, 0.7894], ["In", 0.8242, 0.4685, 0.786], ["O", 0.4297, 0.1174, 0.6934], ["Y", 0.5195, 0.3313, 0.6642], ["O", 0.3506, 0.6942, 0.9642], ["O", 0.3254, 0.168, 0.6387], ["O", 0.2839, 0.709, 0.8632], ["O", 0.8472, 0.1856, 0.964], ["O", 0.6498, 0.8343, 0.9093], ["In", 0.0124, 0.6872, 0.6674], ["O", 0.5061, 0.6487, 0.7147], ["In", 0.0664, 0.5383, 0.8682], ["O", 0.8883, 0.0166, 0.8557], ["In", 0.7179, 0.1893, 0.7787], ["O", 0.5554, 0.0785, 0.7447], ["O", 0.3711, 0.147, 0.7777], ["Y", 0.2015, 0.5307, 0.9361], ["O", 0.6291, 0.3998, 0.9083], ["Y", 0.6864, 0.602, 0.7277], ["O", 0.3483, 0.6851, 0.6414], ["O", 0.8172, 0.6994, 0.8975], ["In", 0.3613, 0.9418, 0.7717], ["In", 0.9616, 0.3255, 0.6653], ["O", 0.509, 0.0213, 0.6363], ["O", 0.8437, 0.6707, 0.6414], ["Y", 0.0135, 0.764, 0.9273], ["Y", 0.1139, 0.6419, 0.7335], ["O", 0.8747, 0.3282, 0.7059], ["O", 0.5434, 0.0205, 0.8026], ["O", 0.5137, 0.1105, 0.8653], ["O", 0.5067, 0.0184, 0.9643], ["Y", 0.6159, 0.6017, 0.9284], ["O", 0.8082, 0.7321, 0.8306], ["O", 0.6586, 0.32, 0.963], ["O", 0.7958, 0.8523, 0.717], ["O", 0.3724, 0.5257, 0.9119], ["Y", 0.8013, 0.9686, 0.8066], ["Y", 0.615, 0.8857, 0.7378], ["O", 0.1953, 0.475, 0.7192], ["O", 0.9964, 0.1661, 0.6891], ["O", 0.0041, 0.5079, 0.6408], ["O", 0.0991, 0.8862, 0.8693], ["Y", 0.3421, 0.4146, 0.8714], ["In", 0.7286, 0.7973, 0.8683], ["O", 0.5592, 0.5672, 0.8585], ["O", 0.8603, 0.203, 0.8177], ["O", 0.6624, 0.8246, 0.6388]]}, "structure_after_r2scan": {"lattice_angstrom": [[9.228, 5.328, 0.0], [-9.228, 5.328, 0.0], [0.0, 0.0, 45.405]], "sites_fractional": [["Si", 0.9999, 0.5011, 0.6032], ["Si", 0.1689, 0.8356, 0.6037], ["Si", 0.9964, 0.9958, 0.6035], ["Si", 0.1654, 0.3362, 0.6038], ["Si", 0.3356, 0.6703, 0.6052], ["Si", 0.3286, 0.1619, 0.602], ["Si", 0.4989, 0.4983, 0.605], ["Si", 0.6603, 0.8277, 0.6033], ["Si", 0.5013, 0.0043, 0.6023], ["Si", 0.6753, 0.3328, 0.6034], ["Si", 0.8324, 0.6665, 0.6048], ["Si", 0.8279, 0.1583, 0.6029], ["C", 0.1677, 0.667, 0.5905], ["C", 0.332, 0.9994, 0.5887], ["C", 0.1632, 0.1673, 0.5903], ["C", 0.3334, 0.5011, 0.591], ["C", 0.4982, 0.8341, 0.5895], ["C", 0.5012, 0.3314, 0.5912], ["C", 0.6646, 0.6628, 0.5904], ["C", 0.8305, 0.9946, 0.5895], ["C", 0.6689, 0.1666, 0.5885], ["C", 0.8355, 0.5025, 0.5896], ["C", 0.0001, 0.8324, 0.5902], ["C", 0.9973, 0.3315, 0.5907], ["Si", 0.167, 0.6669, 0.5485], ["Si", 0.3327, 0.9994, 0.5477], ["Si", 0.1656, 0.1667, 0.5482], ["Si", 0.3335, 0.5005, 0.5486], ["Si", 0.4992, 0.8332, 0.5482], ["Si", 0.5006, 0.3331, 0.5486], ["Si", 0.6662, 0.6655, 0.5485], ["Si", 0.8324, 0.9986, 0.548], ["Si", 0.6671, 0.1665, 0.5476], ["Si", 0.8337, 0.5007, 0.5482], ["Si", 0.9997, 0.8328, 0.5484], ["Si", 0.9993, 0.3329, 0.5483], ["C", 0.1667, 0.5, 0.5344], ["C", 0.3333, 0.8333, 0.5344], ["C", 0.1667, 1.0, 0.5344], ["C", 0.3333, 0.3333, 0.5344], ["C", 0.5, 0.6667, 0.5344], ["C", 0.5, 0.1667, 0.5344], ["C", 0.6667, 0.5, 0.5344], ["C", 0.8333, 0.8333, 0.5344], ["C", 0.6667, 1.0, 0.5344], ["C", 0.8333, 0.3333, 0.5344], ["C", 0.0, 0.6667, 0.5344], ["C", 0.0, 0.1667, 0.5344], ["Si", 0.1667, 0.5, 0.4926], ["Si", 0.3333, 0.8333, 0.4926], ["Si", 0.1667, 1.0, 0.4926], ["Si", 0.3333, 0.3333, 0.4926], ["Si", 0.5, 0.6667, 0.4926], ["Si", 0.5, 0.1667, 0.4926], ["Si", 0.6667, 0.5, 0.4926], ["Si", 0.8333, 0.8333, 0.4926], ["Si", 0.6667, 1.0, 0.4926], ["Si", 0.8333, 0.3333, 0.4926], ["Si", 0.0, 0.6667, 0.4926], ["Si", 0.0, 0.1667, 0.4926], ["C", 0.1667, 0.6667, 0.4788], ["C", 0.3333, 0.0, 0.4788], ["C", 0.1667, 0.1667, 0.4788], ["C", 0.3333, 0.5, 0.4788], ["C", 0.5, 0.8333, 0.4788], ["C", 0.5, 0.3333, 0.4788], ["C", 0.6667, 0.6667, 0.4788], ["C", 0.8333, 0.0, 0.4788], ["C", 0.6667, 0.1667, 0.4788], ["C", 0.8333, 0.5, 0.4788], ["C", 0.0, 0.8333, 0.4788], ["C", 0.0, 0.3333, 0.4788], ["Si", 0.1667, 0.6667, 0.4372], ["Si", 0.3333, 0.0, 0.4372], ["Si", 0.1667, 0.1667, 0.4372], ["Si", 0.3333, 0.5, 0.4372], ["Si", 0.5, 0.8333, 0.4372], ["Si", 0.5, 0.3333, 0.4372], ["Si", 0.6667, 0.6667, 0.4372], ["Si", 0.8333, 0.0, 0.4372], ["Si", 0.6667, 0.1667, 0.4372], ["Si", 0.8333, 0.5, 0.4372], ["Si", 0.0, 0.8333, 0.4372], ["Si", 0.0, 0.3333, 0.4372], ["C", 1.0, 0.5, 0.4234], ["C", 0.1667, 0.8333, 0.4234], ["C", 0.0, 0.0, 0.4234], ["C", 0.1667, 0.3333, 0.4234], ["C", 0.3333, 0.6667, 0.4234], ["C", 0.3333, 0.1667, 0.4234], ["C", 0.5, 0.5, 0.4234], ["C", 0.6667, 0.8333, 0.4234], ["C", 0.5, 1.0, 0.4234], ["C", 0.6667, 0.3333, 0.4234], ["C", 0.8333, 0.6667, 0.4234], ["C", 0.8333, 0.1667, 0.4234], ["Si", 1.0, 0.5, 0.3817], ["Si", 0.1667, 0.8333, 0.3817], ["Si", 0.0, 0.0, 0.3817], ["Si", 0.1667, 0.3333, 0.3817], ["Si", 0.3333, 0.6667, 0.3817], ["Si", 0.3333, 0.1667, 0.3817], ["Si", 0.5, 0.5, 0.3817], ["Si", 0.6667, 0.8333, 0.3817], ["Si", 0.5, 1.0, 0.3817], ["Si", 0.6667, 0.3333, 0.3817], ["Si", 0.8333, 0.6667, 0.3817], ["Si", 0.8333, 0.1667, 0.3817], ["C", 0.1667, 0.6667, 0.3678], ["C", 0.3333, 0.0, 0.3678], ["C", 0.1667, 0.1667, 0.3678], ["C", 0.3333, 0.5, 0.3678], ["C", 0.5, 0.8333, 0.3678], ["C", 0.5, 0.3333, 0.3678], ["C", 0.6667, 0.6667, 0.3678], ["C", 0.8333, 0.0, 0.3678], ["C", 0.6667, 0.1667, 0.3678], ["C", 0.8333, 0.5, 0.3678], ["C", 0.0, 0.8333, 0.3678], ["C", 0.0, 0.3333, 0.3678], ["H", 0.1667, 0.6667, 0.3443], ["H", 0.3333, 0.0, 0.3443], ["H", 0.1667, 0.1667, 0.3443], ["H", 0.3333, 0.5, 0.3443], ["H", 0.5, 0.8333, 0.3443], ["H", 0.5, 0.3333, 0.3443], ["H", 0.6667, 0.6667, 0.3443], ["H", 0.8333, 0.0, 0.3443], ["H", 0.6667, 0.1667, 0.3443], ["H", 0.8333, 0.5, 0.3443], ["H", 0.0, 0.8333, 0.3443], ["H", 0.0, 0.3333, 0.3443], ["Si", 0.0008, 0.4996, 0.9997], ["Si", 0.1662, 0.833, 0.9989], ["Si", 0.9994, 0.998, 0.9996], ["Si", 0.1672, 0.3346, 0.0009], ["Si", 0.338, 0.6723, 0.001], ["Si", 0.3349, 0.1658, 0.0003], ["Si", 0.4978, 0.4976, 0.0004], ["Si", 0.6667, 0.8347, 0.0008], ["Si", 0.502, 0.0026, 0.0008], ["Si", 0.6663, 0.3299, 0.9992], ["Si", 0.8307, 0.6651, 0.9977], ["Si", 0.8362, 0.1691, 0.0003], ["C", 0.1676, 0.6672, 0.0133], ["C", 0.3329, 0.9994, 0.0137], ["C", 0.167, 0.1662, 0.0131], ["C", 0.3331, 0.5017, 0.014], ["C", 0.5023, 0.8363, 0.0145], ["C", 0.5008, 0.3319, 0.0137], ["C", 0.6666, 0.6667, 0.0131], ["C", 0.835, 0.0009, 0.0135], ["C", 0.6692, 0.1674, 0.0142], ["C", 0.8329, 0.5, 0.0124], ["C", 0.998, 0.8314, 0.0128], ["C", 0.0015, 0.3345, 0.0142], ["Si", 0.1666, 0.6666, 0.0552], ["Si", 0.333, 0.9997, 0.0553], ["Si", 0.1666, 0.1663, 0.0553], ["Si", 0.333, 0.5003, 0.0556], ["Si", 0.5003, 0.8338, 0.0558], ["Si", 0.5004, 0.3327, 0.0553], ["Si", 0.6671, 0.6666, 0.0551], ["Si", 0.8336, 0.0001, 0.0554], ["Si", 0.6672, 0.1669, 0.0555], ["Si", 0.8331, 0.5001, 0.0547], ["Si", 0.9991, 0.8325, 0.0548], ["Si", 0.0002, 0.3337, 0.0556], ["C", 0.1667, 0.5, 0.0692], ["C", 0.3333, 0.8333, 0.0692], ["C", 0.1667, 1.0, 0.0692], ["C", 0.3333, 0.3333, 0.0692], ["C", 0.5, 0.6667, 0.0692], ["C", 0.5, 0.1667, 0.0692], ["C", 0.6667, 0.5, 0.0692], ["C", 0.8333, 0.8333, 0.0692], ["C", 0.6667, 1.0, 0.0692], ["C", 0.8333, 0.3333, 0.0692], ["C", 0.0, 0.6667, 0.0692], ["C", 0.0, 0.1667, 0.0692], ["Si", 0.1667, 0.5, 0.1109], ["Si", 0.3333, 0.8333, 0.1109], ["Si", 0.1667, 1.0, 0.1109], ["Si", 0.3333, 0.3333, 0.1109], ["Si", 0.5, 0.6667, 0.1109], ["Si", 0.5, 0.1667, 0.1109], ["Si", 0.6667, 0.5, 0.1109], ["Si", 0.8333, 0.8333, 0.1109], ["Si", 0.6667, 1.0, 0.1109], ["Si", 0.8333, 0.3333, 0.1109], ["Si", 0.0, 0.6667, 0.1109], ["Si", 0.0, 0.1667, 0.1109], ["C", 0.1667, 0.6667, 0.1248], ["C", 0.3333, 0.0, 0.1248], ["C", 0.1667, 0.1667, 0.1248], ["C", 0.3333, 0.5, 0.1248], ["C", 0.5, 0.8333, 0.1248], ["C", 0.5, 0.3333, 0.1248], ["C", 0.6667, 0.6667, 0.1248], ["C", 0.8333, 0.0, 0.1248], ["C", 0.6667, 0.1667, 0.1248], ["C", 0.8333, 0.5, 0.1248], ["C", 0.0, 0.8333, 0.1248], ["C", 0.0, 0.3333, 0.1248], ["Si", 0.1667, 0.6667, 0.1664], ["Si", 0.3333, 0.0, 0.1664], ["Si", 0.1667, 0.1667, 0.1664], ["Si", 0.3333, 0.5, 0.1664], ["Si", 0.5, 0.8333, 0.1664], ["Si", 0.5, 0.3333, 0.1664], ["Si", 0.6667, 0.6667, 0.1664], ["Si", 0.8333, 0.0, 0.1664], ["Si", 0.6667, 0.1667, 0.1664], ["Si", 0.8333, 0.5, 0.1664], ["Si", 0.0, 0.8333, 0.1664], ["Si", 0.0, 0.3333, 0.1664], ["C", 1.0, 0.5, 0.1801], ["C", 0.1667, 0.8333, 0.1801], ["C", 0.0, 0.0, 0.1801], ["C", 0.1667, 0.3333, 0.1801], ["C", 0.3333, 0.6667, 0.1801], ["C", 0.3333, 0.1667, 0.1801], ["C", 0.5, 0.5, 0.1801], ["C", 0.6667, 0.8333, 0.1801], ["C", 0.5, 1.0, 0.1801], ["C", 0.6667, 0.3333, 0.1801], ["C", 0.8333, 0.6667, 0.1801], ["C", 0.8333, 0.1667, 0.1801], ["Si", 1.0, 0.5, 0.2218], ["Si", 0.1667, 0.8333, 0.2218], ["Si", 0.0, 0.0, 0.2218], ["Si", 0.1667, 0.3333, 0.2218], ["Si", 0.3333, 0.6667, 0.2218], ["Si", 0.3333, 0.1667, 0.2218], ["Si", 0.5, 0.5, 0.2218], ["Si", 0.6667, 0.8333, 0.2218], ["Si", 0.5, 1.0, 0.2218], ["Si", 0.6667, 0.3333, 0.2218], ["Si", 0.8333, 0.6667, 0.2218], ["Si", 0.8333, 0.1667, 0.2218], ["C", 0.1667, 0.6667, 0.2357], ["C", 0.3333, 0.0, 0.2357], ["C", 0.1667, 0.1667, 0.2357], ["C", 0.3333, 0.5, 0.2357], ["C", 0.5, 0.8333, 0.2357], ["C", 0.5, 0.3333, 0.2357], ["C", 0.6667, 0.6667, 0.2357], ["C", 0.8333, 0.0, 0.2357], ["C", 0.6667, 0.1667, 0.2357], ["C", 0.8333, 0.5, 0.2357], ["C", 0.0, 0.8333, 0.2357], ["C", 0.0, 0.3333, 0.2357], ["H", 0.1667, 0.6667, 0.2593], ["H", 0.3333, 0.0, 0.2593], ["H", 0.1667, 0.1667, 0.2593], ["H", 0.3333, 0.5, 0.2593], ["H", 0.5, 0.8333, 0.2593], ["H", 0.5, 0.3333, 0.2593], ["H", 0.6667, 0.6667, 0.2593], ["H", 0.8333, 0.0, 0.2593], ["H", 0.6667, 0.1667, 0.2593], ["H", 0.8333, 0.5, 0.2593], ["H", 0.0, 0.8333, 0.2593], ["H", 0.0, 0.3333, 0.2593], ["O", 0.1373, 0.0926, 0.7355], ["Y", 0.8279, 0.3323, 0.9321], ["O", 0.6942, 0.0946, 0.9149], ["O", 0.1788, 0.6959, 0.6904], ["O", 0.226, 0.9196, 0.8307], ["Y", 0.0282, 0.7693, 0.8105], ["O", 0.8012, 0.6133, 0.7689], ["O", 0.1582, 0.8286, 0.9634], ["O", 0.4863, 0.4848, 0.6417], ["Y", 0.7045, 0.4381, 0.8673], ["O", 0.8408, 0.3399, 0.8765], ["O", 0.6144, 0.3639, 0.7067], ["Y", 0.7956, 0.9437, 0.6697], ["O", 0.9322, 0.3726, 0.7669], ["In", 0.4213, 0.7572, 0.8226], ["O", 0.2512, 0.1943, 0.8335], ["O", 0.6046, 0.7424, 0.7813], ["In", 0.2949, 0.8938, 0.8733], ["In", 0.8309, 0.008, 0.9362], ["O", 0.3003, 0.567, 0.8002], ["O", 0.8235, 0.1408, 0.6391], ["O", 0.6271, 0.976, 0.695], ["Y", 0.7294, 0.0971, 0.8666], ["O", 0.2909, 0.1951, 0.8986], ["In", 0.6544, 0.1819, 0.7053], ["O", 0.3741, 0.907, 0.9141], ["O", 0.1194, 0.7703, 0.7637], ["Y", 0.4751, 0.144, 0.9299], ["O", 0.3747, 0.7586, 0.7433], ["Y", 0.3877, 0.2223, 0.7301], ["O", 0.9232, 0.6623, 0.7097], ["O", 0.9841, 0.5413, 0.8227], ["Y", 0.0073, 0.2266, 0.7335], ["O", 0.8091, 0.0387, 0.7607], ["In", 0.0947, 0.0612, 0.873], ["O", 0.4878, 0.4893, 0.9652], ["O", 0.1684, 0.3372, 0.964], ["Y", 0.6012, 0.5525, 0.8013], ["O", 0.4892, 0.4338, 0.7582], ["O", 0.9991, 0.0005, 0.9626], ["O", 0.1784, 0.8411, 0.6401], ["Y", 0.3512, 0.5264, 0.6747], ["O", 0.9931, 0.934, 0.788], ["In", 0.5142, 0.8591, 0.9355], ["O", 0.0096, 0.137, 0.9089], ["Y", 0.9873, 0.8624, 0.7398], ["O", 0.6195, 0.8545, 0.8436], ["Y", 0.3513, 0.537, 0.7534], ["Y", 0.0755, 0.3824, 0.8089], ["In", 0.1765, 0.1757, 0.9391], ["O", 0.1326, 0.3759, 0.8544], ["O", 0.0524, 0.5592, 0.9103], ["O", 0.8231, 0.6613, 0.9607], ["Y", 0.4266, 0.1307, 0.8231], ["O", 0.3297, 0.3123, 0.6909], ["O", 0.6397, 0.3484, 0.8135], ["In", 0.1588, 0.1613, 0.6643], ["O", 0.3342, 0.1624, 0.9635], ["O", 0.1566, 0.3054, 0.7738], ["Y", 0.3758, 0.8823, 0.6703], ["O", 0.9922, 0.9939, 0.6402], ["O", 0.161, 0.3426, 0.6416], ["O", 0.6938, 0.3348, 0.6391], ["O", 0.6668, 0.8423, 0.9643], ["O", 0.0024, 0.4923, 0.9634], ["In", 0.1758, 0.1356, 0.7883], ["In", 0.8247, 0.4539, 0.789], ["O", 0.4211, 0.0876, 0.6959], ["Y", 0.5099, 0.3038, 0.6618], ["O", 0.3526, 0.6873, 0.9644], ["O", 0.3152, 0.1534, 0.6383], ["O", 0.2697, 0.699, 0.8573], ["O", 0.8479, 0.1781, 0.9641], ["O", 0.673, 0.8146, 0.9092], ["In", 0.0026, 0.6765, 0.6645], ["O", 0.5054, 0.627, 0.7127], ["In", 0.0601, 0.5154, 0.8669], ["O", 0.8946, 0.9854, 0.854], ["In", 0.7029, 0.1317, 0.7824], ["O", 0.5737, 0.1099, 0.7482], ["O", 0.3453, 0.1057, 0.7755], ["Y", 0.2117, 0.5217, 0.9363], ["O", 0.6118, 0.3646, 0.909], ["Y", 0.683, 0.5764, 0.7238], ["O", 0.3424, 0.6762, 0.6416], ["O", 0.8025, 0.6425, 0.8928], ["In", 0.3516, 0.9163, 0.7633], ["In", 0.9575, 0.3176, 0.6635], ["O", 0.502, 0.0219, 0.6374], ["O", 0.8356, 0.6698, 0.641], ["Y", 0.0122, 0.7333, 0.9286], ["Y", 0.0682, 0.582, 0.7282], ["O", 0.8808, 0.3286, 0.7054], ["O", 0.4896, 0.9632, 0.8012], ["O", 0.5168, 0.0939, 0.8623], ["O", 0.5058, 0.0089, 0.965], ["Y", 0.6192, 0.5794, 0.9293], ["O", 0.8042, 0.7144, 0.8261], ["O", 0.6634, 0.3149, 0.963], ["O", 0.796, 0.8316, 0.7155], ["O", 0.3819, 0.5234, 0.9092], ["Y", 0.7968, 0.9223, 0.8069], ["Y", 0.6169, 0.8557, 0.7352], ["O", 0.1788, 0.4523, 0.72], ["O", 0.9879, 0.1539, 0.6881], ["O", 0.0027, 0.5023, 0.6402], ["O", 0.1031, 0.8835, 0.8903], ["Y", 0.3334, 0.3911, 0.8708], ["In", 0.7347, 0.766, 0.8678], ["O", 0.5432, 0.5074, 0.8498], ["O", 0.8305, 0.165, 0.8181], ["O", 0.6481, 0.8159, 0.6386]]}, "definitions": "The barrier for holes is the channel's valence edge less the insulator's, and that for electrons is the insulator's conduction edge less the channel's. By our own rule, the glass's valence edge passes over one filled level for every 20 anions, which in oxides usually puts it 0.2 to 0.7 eV under the highest, and with nitrogen can put it further. Its conduction edge passes over up to as many empty levels that are spread over fewer than ten atoms.", "run_times": ["r²SCAN and HSE06 on the channel's crystal (8 atoms): 8 s on 16 vCPUs (Intel Xeon).", "melt, quench and vibrations of the glass with PET-MAD, 6 runs (105 atoms): 2,393 to 2,905 s each on 4 vCPUs (AMD EPYC).", "r²SCAN relaxation of the glass in the DFT code, 6 runs (105 atoms): 129 to 949 s each on 16 vCPUs (AMD EPYC, Intel Xeon).", "levels of the glass in the DFT code, once with HSE06 and twice with dielectric-dependent PBE0, 6 runs (105 atoms): 216 to 539 s each on 16 vCPUs (AMD EPYC, Intel Xeon).", "melt and quench of the insulator on the channel with PET-MAD, 10 runs (280 atoms): 913 to 1,660 s each on 16 vCPUs (AMD EPYC, Intel Xeon).", "r²SCAN relaxation of the stack in the DFT code, 10 runs (376 atoms): 301 to 794 s each on 16 vCPUs (Intel Xeon)."]}